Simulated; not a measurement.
{"formula": "Cu4MnSi2S7", "space_group": "C2", "property": "piezoelectric response", "method": {"name": "r²SCAN, from the Berry phases and stresses of strained cells, the Born charges and the vibrations at Γ, at 0 K, with those charges from Berry phases, and with the electronic permittivity in PBEsol+U (U = 3.9 eV on Mn), in its magnetic order and averaged over that order's domains", "program": "dft", "known_error": "In our tests of r²SCAN on three crystals like wurtzite, d₃₃ was 2 to 20% from the measured one, and a soft crystal's coefficients, or those whose electrons' and atoms' parts largely cancel, can be much further off; none of those tests was on a magnet."}, "notes": ["The coefficients are the independent ones of one structural domain, in Voigt's notation, with x along a and y in the plane of a and b. e is for a held strain, and d for a free crystal. Both change sign in the inverted crystal.", "The remaining notes are on the crystal's structure and ground state.", "r²SCAN can choose the wrong magnetic order, or give one to a crystal that really has none."], "caution": "Some of these results are doubtful; see the notes after them.", "structure": {"cell": {"a": 11.522, "b": 5.324, "c": 8.298, "beta": 99.52}, "sites": [["Cu", "4c", 0.1403, -0.0003, 0.4359], ["Cu", "4c", 0.2091, 0.5, 0.1424], ["Mn", "2a", 0, 0.0166, 0], ["Si", "4c", 0.077, 0.5215, 0.7108], ["S", "2b", 0, 0.2788, 0.5], ["S", "4c", 0.0645, 0.7381, 0.2262], ["S", "4c", 0.1471, 0.2765, 0.9074], ["S", "4c", 0.215, 0.741, 0.6469]], "relaxed_in": "r²SCAN", "starting_structure": "a guess, made by putting other elements into another crystal's structure, and relaxing or resizing it with learned potentials"}, "values": {"largest_longitudinal_e_C_per_m2": 0.16, "largest_longitudinal_d_pC_per_N": 1.7, "largest_shear_d_pC_per_N": 3.8, "size_of_hydrostatic_d_pC_per_N": 0.1, "largest_longitudinal_g_mV_m_per_N": 18.7, "largest_thickness_coupling_k2_percent": 0.2, "largest_shear_thickness_coupling_k2_percent": 0.5, "largest_clamped_film_e31f_C_per_m2": 0.18, "largest_harvesting_figure_GPa": 0.36, "e_C_per_m2": {"e14": -0.13, "e16": 0.1, "e21": 0.11, "e22": -0.01, "e23": -0.06, "e25": -0.08, "e34": -0.1, "e36": -0.05}, "d_pC_per_N": {"d14": -2.9, "d16": 2.1, "d21": 1.1, "d22": -0.5, "d23": -0.5, "d25": -2.1, "d34": -2.2, "d36": -1.1}, "elastic_constants_GPa": {"C11": 130, "C12": 70.0, "C13": 53.6, "C22": 115, "C23": 70.8, "C33": 133, "C44": 45.6, "C55": 29.4, "C66": 48.0, "C15": -13.1, "C25": -3.3, "C35": 9.7, "C46": -1.2}}, "ground_state": {"method": "r²SCAN", "program": "dft", "energy_above_hull_meV_per_atom": 0, "magnetic_order": "antiferromagnetic"}, "notes_on_the_results": {"notes": ["Those differ slightly, which adds to the error of any difference between the runs, and can by itself fail a check.", "Perturbation theory here doesn't take r²SCAN with spin, so the electronic permittivity, on which k² and g rest in part, is PBEsol+U's. HSE06 gave no electronic permittivity. The response to a field didn't converge with the k-points of our usual mesh, and no finer one was run. So PBEsol stood in for HSE06, with a U of 3.9 eV on Mn. In our tests PBEsol+U's value was 8 to 34% above HSE06's in seven magnets, and 81% in one with a narrow gap, so it doesn't compare well with another crystal's in HSE06.", "The longitudinal e is largest in size along (x, y, z) = (−0.77, 0.57, 0.30), at +0.16 C/m². Of that, −0.66 comes from the electrons with the atoms held, and +0.82 from the atoms' shifts.", "A plate's most nearly longitudinal thickness vibration has a coupling k² of up to 0.2%, with the plate's normal along (x, y, z) = (−0.77, 0.57, 0.29). Along it, the static permittivity with the cell held is 9.8, and the stiffness against stretching is 150 GPa. A shear thickness vibration's k² is up to 0.5%, with the normal along (x, y, z) = (0.65, 0.71, 0.27). Its motion is along (x, y, z) = (−0.39, 0.07, 0.92), with an e of 0.15 C/m² in size and a stiffness at zero field of 46.0 GPa. The static permittivity along that normal is 10.0.", "In a film that its substrate holds in the plane, the transverse coefficient e₃₁,f, which is the charge on its faces for a stretch in the plane, is up to 0.18 C/m² in size, with the film's normal along (x, y, z) = (0.91, 0.00, 0.42). With that normal, e₃₁,f is −0.18 C/m² for a stretch along (x, y, z) = (−0.30, 0.71, 0.64), against +0.18 for one across that. Of the −0.18, +0.54 comes from the electrons with the atoms held, and −0.72 from the atoms' shifts. The harvesting figure e₃₁,f²/ε is up to 0.36 GPa, with the normal along (x, y, z) = (0.91, 0.03, 0.42), where the film's relative permittivity is 10.1.", "In size, the largest longitudinal d is 1.7 pC/N, along (x, y, z) = (0.31, 0.62, 0.72). The largest voltage coefficient g of a plate with electrodes on its faces, which is d over the free crystal's permittivity, both along its normal, is 18.7 mV m/N, along (x, y, z) = (−0.77, 0.54, 0.32). The largest shear coefficient of any cut is 3.8 pC/N in size, with the field along (x, y, z) = (0.92, 0.00, 0.40), and the shear in the plane normal to the field. The hydrostatic coefficient, which is the polarisation that an equal pressure on all sides gives, is 0.1 pC/N in size. For a field along the polar axis, in whichever sense gives the larger result, the least of the three principal strain coefficients is −1.0 pC/N.", "The electrons' and the atoms' parts largely cancel, so e and the figures that follow from it are rough.", "For comparison, the crystal was relaxed again and calculated wholly in PBEsol, with a U of 3.9 eV on Mn. Its volume there is 1.5% smaller. Its gap on the k-mesh is then 1.45 eV. That gives a largest longitudinal e of 0.15 C/m² and d of 1.9 pC/N. That relaxation, and any run in PBEsol with phonons or Berry phases, count in this record's times, but not in its values.", "The remaining notes are on the crystal's structure and ground state.", "Without a U, the gap in r²SCAN of a compound with moments on an open d shell can be several times too narrow."]}, "run_times": {"this_property": ["r²SCAN finite-difference Γ-point phonons with their ground state (28 atoms, 36 k-points, spin-polarised): 14 min on 16 vCPUs (AMD EPYC).", "r²SCAN single point with Berry-phase polarisation, 98 runs (28 atoms, spin-polarised): from 26 s to 2.7 min (both of those: 60 k-points) on 16 vCPUs, summing to 1.9 h.", "HSE06 single point (28 atoms, 12 k-points, spin-polarised): 79 s on 16 vCPUs (Intel Xeon).", "HSE06 DFPT permittivity and Born charges with their ground state (28 atoms, 12 k-points, spin-polarised): 51 min on 32 vCPUs (Intel Xeon).", "PBEsol+U single point, 3 runs (28 atoms, spin-polarised): from 16 s (18 k-points) to 81 s (90 k-points) on 16 vCPUs, summing to 2.3 min.", "PBEsol+U single point with band energies, 4 runs (28 atoms, 90 k-points, spin-polarised): from 24 s (bands at 7 k-points) to 2.8 min (bands at 109 k-points) on 16 vCPUs, summing to 6.0 min.", "PBEsol+U DFPT permittivity and Born charges with their ground state (28 atoms, 12 k-points, spin-polarised): 4.3 min on 16 vCPUs (Intel Xeon).", "PBEsol+U DFPT permittivity and Born charges with their ground state (28 atoms, 60 k-points, further k-points of its own for the field's response, spin-polarised): 3.5 min on 16 vCPUs (AMD EPYC).", "PBEsol+U relaxation (28 atoms, 18 k-points, spin-polarised, 6 steps): 23 s on 16 vCPUs (AMD EPYC).", "PBEsol+U DFPT Γ-point phonons, permittivity and Born charges with their ground state (28 atoms, 60 k-points, further k-points of its own for the field's response, spin-polarised): 34 min on 16 vCPUs (Intel Xeon).", "PBEsol+U single point with Berry-phase polarisation, 13 runs (28 atoms, 96 k-points, spin-polarised): 23 to 91 s each on 16 vCPUs, summing to 13 min.", "Together these used 79 vCPU-hours."]}}